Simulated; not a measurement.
{"series": "A molecule breaks one of a surface atom's bonds (the proton's relay: none; the surface: Si(111), with one H on each top Si atom; the site: 1; the bond: to *Si (a back bond); the atom's end groups: (OCH₃); the atom's bonds to the solid: 3)", "what_changes": "the etchant", "about": "These values are gathered from the members' own records, and the series may have further members that aren't given here. A pair of members is compared in the methods that have both. The methods disagree on it if two put it in opposite orders, each by more than any stated margin, and it's otherwise too close to tell if one is within that margin. Signs are counted likewise. A percentage is null where the mean size is within the margin. Agreement between methods doesn't show that they're right.", "quantities": [{"quantity": "the barrier from the lowest earlier minimum on the surface to the saddle, in eV", "methods_and_checks": ["Plane-wave PAW DFT on slabs in VASP 6.6.1, with no zero-point terms. A learned potential proposed the structures, r²SCAN+rVV10 converged them, and any other method is a single point on those. Where 17 saddles from the same search were set against experiments, mostly for small molecules on silicon and metals, r²SCAN+rVV10's energy from the gas was off by 0.38 eV on average (70% of their mean size), and too low in 16. Against seven measured activation energies of eliminations from silanes, halodisilanes and germanes in the gas, r²SCAN+rVV10 with zero-point terms was off by 0.18 eV on average (8%), and missed our mark on the changes between like reactions (0.28 eV off, or about 100% of their mean size). On those molecules ωB97M-V (7%) and CCSD(T) (5%) met our marks. The highest step of one atom's removal didn't predict the measured activation energies of eight whole etches of Si and SiO₂, and missed our mark. Three of those, all by halogens or their atoms, had a stage for which no path to a stable product was found, and the other five were off by 0.8 eV on average (about 80%). These checks, and any counts of repeated searches, are from calculations in our DFT code, another code. The quickest 26 of 28 steps that were searched afresh in both codes had the same sort of outcome, though in one a search found only a part of the path. Their r²SCAN+rVV10 barriers and other energies differed by a mean 0.018 eV (under 2%), and by at most 0.05 eV but for two reaction energies (0.13 and 0.28 eV), whose searches probably found different products. The other 2 weren't compared. RPBE has no dispersion term, so can put a state that dispersion binds, as it does a large adsorbed molecule, far too high. The methods' agreement is therefore also counted without it. A value “on a cluster” is a hybrid's on the slab, corrected to the named method on a cluster that is cut from it, and so isn't independent of that hybrid's."], "members": [{"member": "HCl", "r²SCAN+rVV10": 1.79, "CCSD(T) on a cluster": 2.09, "HSE06-D3(BJ)": 1.94, "rev-vdW-DF2": 1.68, "RPBE": 2.01, "ωB97M-V on a cluster": 2.0}, {"member": "HF", "r²SCAN+rVV10": 1.9, "CCSD(T) on a cluster": 2.29, "HSE06-D3(BJ)": 2.15, "rev-vdW-DF2": 1.85, "RPBE": 2.01, "ωB97M-V on a cluster": 2.14}, {"member": "H₂O", "r²SCAN+rVV10": 1.87, "CCSD(T) on a cluster": 2.16, "HSE06-D3(BJ)": 2.02, "rev-vdW-DF2": 1.85, "RPBE": 2.15, "ωB97M-V on a cluster": 2.02}], "agreement": {"margin": 0.03, "all methods but CCSD(T) on a cluster and RPBE and ωB97M-V on a cluster": {"on_each_member's_sign": {"agree": 3, "disagree": 0}, "on_each_pair's_order": {"agree": 2, "disagree": 0, "too_close_to_tell": 1}}, "all methods": {"on_each_member's_sign": {"agree": 3, "disagree": 0}, "on_each_pair's_order": {"agree": 0, "disagree": 1, "too_close_to_tell": 2}}, "HSE06-D3(BJ) against r²SCAN+rVV10": {"on_each_member's_sign": {"agree": 3, "disagree": 0}, "on_each_pair's_order": {"agree": 2, "disagree": 0, "too_close_to_tell": 1}, "mean_difference": 0.183, "mean_absolute_difference_as_percent_of_the_mean_size": 9.9, "mean_absolute_difference_in_changes_between_members_as_percent_of_their_mean_size": 90.9}, "rev-vdW-DF2 against r²SCAN+rVV10": {"on_each_member's_sign": {"agree": 3, "disagree": 0}, "on_each_pair's_order": {"agree": 2, "disagree": 0, "too_close_to_tell": 1}, "mean_difference": -0.06, "mean_absolute_difference_as_percent_of_the_mean_size": 3.2, "mean_absolute_difference_in_changes_between_members_as_percent_of_their_mean_size": 81.8}, "CCSD(T) on a cluster against r²SCAN+rVV10": {"on_each_member's_sign": {"agree": 3, "disagree": 0}, "on_each_pair's_order": {"agree": 2, "disagree": 0, "too_close_to_tell": 1}, "mean_difference": 0.327, "mean_absolute_difference_as_percent_of_the_mean_size": 17.6, "mean_absolute_difference_in_changes_between_members_as_percent_of_their_mean_size": 90.9}, "RPBE against r²SCAN+rVV10": {"on_each_member's_sign": {"agree": 3, "disagree": 0}, "on_each_pair's_order": {"agree": 1, "disagree": 0, "too_close_to_tell": 2}, "mean_difference": 0.203, "mean_absolute_difference_as_percent_of_the_mean_size": 11.0, "mean_absolute_difference_in_changes_between_members_as_percent_of_their_mean_size": 154.5}, "ωB97M-V on a cluster against r²SCAN+rVV10": {"on_each_member's_sign": {"agree": 3, "disagree": 0}, "on_each_pair's_order": {"agree": 1, "disagree": 0, "too_close_to_tell": 2}, "mean_difference": 0.2, "mean_absolute_difference_as_percent_of_the_mean_size": 10.8, "mean_absolute_difference_in_changes_between_members_as_percent_of_their_mean_size": 81.8}}}, {"quantity": "the largest rise on the whole way from the reactants to the products, any desorption included, in eV", "methods_and_checks": ["Plane-wave PAW DFT on slabs in VASP 6.6.1, with no zero-point terms. A learned potential proposed the structures, r²SCAN+rVV10 converged them, and any other method is a single point on those. Where 17 saddles from the same search were set against experiments, mostly for small molecules on silicon and metals, r²SCAN+rVV10's energy from the gas was off by 0.38 eV on average (70% of their mean size), and too low in 16. Against seven measured activation energies of eliminations from silanes, halodisilanes and germanes in the gas, r²SCAN+rVV10 with zero-point terms was off by 0.18 eV on average (8%), and missed our mark on the changes between like reactions (0.28 eV off, or about 100% of their mean size). On those molecules ωB97M-V (7%) and CCSD(T) (5%) met our marks. The highest step of one atom's removal didn't predict the measured activation energies of eight whole etches of Si and SiO₂, and missed our mark. Three of those, all by halogens or their atoms, had a stage for which no path to a stable product was found, and the other five were off by 0.8 eV on average (about 80%). These checks, and any counts of repeated searches, are from calculations in our DFT code, another code. The quickest 26 of 28 steps that were searched afresh in both codes had the same sort of outcome, though in one a search found only a part of the path. Their r²SCAN+rVV10 barriers and other energies differed by a mean 0.018 eV (under 2%), and by at most 0.05 eV but for two reaction energies (0.13 and 0.28 eV), whose searches probably found different products. The other 2 weren't compared. RPBE has no dispersion term, so can put a state that dispersion binds, as it does a large adsorbed molecule, far too high. The methods' agreement is therefore also counted without it. A value “on a cluster” is a hybrid's on the slab, corrected to the named method on a cluster that is cut from it, and so isn't independent of that hybrid's."], "members": [{"member": "HCl", "r²SCAN+rVV10": 1.79, "CCSD(T) on a cluster": 2.09, "HSE06-D3(BJ)": 1.94, "rev-vdW-DF2": 1.68, "RPBE": 2.01, "ωB97M-V on a cluster": 2.0}, {"member": "HF", "r²SCAN+rVV10": 1.9, "CCSD(T) on a cluster": 2.29, "HSE06-D3(BJ)": 2.15, "rev-vdW-DF2": 1.85, "RPBE": 2.01, "ωB97M-V on a cluster": 2.14}, {"member": "H₂O", "r²SCAN+rVV10": 1.87, "CCSD(T) on a cluster": 2.16, "HSE06-D3(BJ)": 2.02, "rev-vdW-DF2": 1.85, "RPBE": 2.15, "ωB97M-V on a cluster": 2.02}], "agreement": {"margin": 0.03, "all methods but CCSD(T) on a cluster and RPBE and ωB97M-V on a cluster": {"on_each_member's_sign": {"agree": 3, "disagree": 0}, "on_each_pair's_order": {"agree": 2, "disagree": 0, "too_close_to_tell": 1}}, "all methods": {"on_each_member's_sign": {"agree": 3, "disagree": 0}, "on_each_pair's_order": {"agree": 0, "disagree": 1, "too_close_to_tell": 2}}, "HSE06-D3(BJ) against r²SCAN+rVV10": {"on_each_member's_sign": {"agree": 3, "disagree": 0}, "on_each_pair's_order": {"agree": 2, "disagree": 0, "too_close_to_tell": 1}, "mean_difference": 0.183, "mean_absolute_difference_as_percent_of_the_mean_size": 9.9, "mean_absolute_difference_in_changes_between_members_as_percent_of_their_mean_size": 90.9}, "rev-vdW-DF2 against r²SCAN+rVV10": {"on_each_member's_sign": {"agree": 3, "disagree": 0}, "on_each_pair's_order": {"agree": 2, "disagree": 0, "too_close_to_tell": 1}, "mean_difference": -0.06, "mean_absolute_difference_as_percent_of_the_mean_size": 3.2, "mean_absolute_difference_in_changes_between_members_as_percent_of_their_mean_size": 81.8}, "CCSD(T) on a cluster against r²SCAN+rVV10": {"on_each_member's_sign": {"agree": 3, "disagree": 0}, "on_each_pair's_order": {"agree": 2, "disagree": 0, "too_close_to_tell": 1}, "mean_difference": 0.327, "mean_absolute_difference_as_percent_of_the_mean_size": 17.6, "mean_absolute_difference_in_changes_between_members_as_percent_of_their_mean_size": 90.9}, "RPBE against r²SCAN+rVV10": {"on_each_member's_sign": {"agree": 3, "disagree": 0}, "on_each_pair's_order": {"agree": 1, "disagree": 0, "too_close_to_tell": 2}, "mean_difference": 0.203, "mean_absolute_difference_as_percent_of_the_mean_size": 11.0, "mean_absolute_difference_in_changes_between_members_as_percent_of_their_mean_size": 154.5}, "ωB97M-V on a cluster against r²SCAN+rVV10": {"on_each_member's_sign": {"agree": 3, "disagree": 0}, "on_each_pair's_order": {"agree": 1, "disagree": 0, "too_close_to_tell": 2}, "mean_difference": 0.2, "mean_absolute_difference_as_percent_of_the_mean_size": 10.8, "mean_absolute_difference_in_changes_between_members_as_percent_of_their_mean_size": 81.8}}}, {"quantity": "the saddle's energy from the gas, in eV", "methods_and_checks": ["Plane-wave PAW DFT on slabs in VASP 6.6.1, with no zero-point terms. A learned potential proposed the structures, r²SCAN+rVV10 converged them, and any other method is a single point on those. Where 17 saddles from the same search were set against experiments, mostly for small molecules on silicon and metals, r²SCAN+rVV10's energy from the gas was off by 0.38 eV on average (70% of their mean size), and too low in 16. Against seven measured activation energies of eliminations from silanes, halodisilanes and germanes in the gas, r²SCAN+rVV10 with zero-point terms was off by 0.18 eV on average (8%), and missed our mark on the changes between like reactions (0.28 eV off, or about 100% of their mean size). On those molecules ωB97M-V (7%) and CCSD(T) (5%) met our marks. The highest step of one atom's removal didn't predict the measured activation energies of eight whole etches of Si and SiO₂, and missed our mark. Three of those, all by halogens or their atoms, had a stage for which no path to a stable product was found, and the other five were off by 0.8 eV on average (about 80%). These checks, and any counts of repeated searches, are from calculations in our DFT code, another code. The quickest 26 of 28 steps that were searched afresh in both codes had the same sort of outcome, though in one a search found only a part of the path. Their r²SCAN+rVV10 barriers and other energies differed by a mean 0.018 eV (under 2%), and by at most 0.05 eV but for two reaction energies (0.13 and 0.28 eV), whose searches probably found different products. The other 2 weren't compared. RPBE has no dispersion term, so can put a state that dispersion binds, as it does a large adsorbed molecule, far too high. The methods' agreement is therefore also counted without it. A value “on a cluster” is a hybrid's on the slab, corrected to the named method on a cluster that is cut from it, and so isn't independent of that hybrid's."], "members": [{"member": "HCl", "r²SCAN+rVV10": 1.44, "CCSD(T) on a cluster": 1.8, "HSE06-D3(BJ)": 1.57, "rev-vdW-DF2": 1.33, "RPBE": 1.97, "ωB97M-V on a cluster": 1.7}, {"member": "HF", "r²SCAN+rVV10": 1.44, "CCSD(T) on a cluster": 1.92, "HSE06-D3(BJ)": 1.72, "rev-vdW-DF2": 1.41, "RPBE": 1.83, "ωB97M-V on a cluster": 1.75}, {"member": "H₂O", "r²SCAN+rVV10": 1.59, "CCSD(T) on a cluster": 1.91, "HSE06-D3(BJ)": 1.75, "rev-vdW-DF2": 1.58, "RPBE": 2.12, "ωB97M-V on a cluster": 1.77}], "agreement": {"margin": 0.03, "all methods but CCSD(T) on a cluster and RPBE and ωB97M-V on a cluster": {"on_each_member's_sign": {"agree": 3, "disagree": 0}, "on_each_pair's_order": {"agree": 1, "disagree": 0, "too_close_to_tell": 2}}, "all methods": {"on_each_member's_sign": {"agree": 3, "disagree": 0}, "on_each_pair's_order": {"agree": 1, "disagree": 1, "too_close_to_tell": 1}}, "HSE06-D3(BJ) against r²SCAN+rVV10": {"on_each_member's_sign": {"agree": 3, "disagree": 0}, "on_each_pair's_order": {"agree": 1, "disagree": 0, "too_close_to_tell": 2}, "mean_difference": 0.19, "mean_absolute_difference_as_percent_of_the_mean_size": 12.8, "mean_absolute_difference_in_changes_between_members_as_percent_of_their_mean_size": 100.0}, "rev-vdW-DF2 against r²SCAN+rVV10": {"on_each_member's_sign": {"agree": 3, "disagree": 0}, "on_each_pair's_order": {"agree": 2, "disagree": 0, "too_close_to_tell": 1}, "mean_difference": -0.05, "mean_absolute_difference_as_percent_of_the_mean_size": 3.4, "mean_absolute_difference_in_changes_between_members_as_percent_of_their_mean_size": 66.7}, "CCSD(T) on a cluster against r²SCAN+rVV10": {"on_each_member's_sign": {"agree": 3, "disagree": 0}, "on_each_pair's_order": {"agree": 1, "disagree": 0, "too_close_to_tell": 2}, "mean_difference": 0.387, "mean_absolute_difference_as_percent_of_the_mean_size": 26.0, "mean_absolute_difference_in_changes_between_members_as_percent_of_their_mean_size": 106.7}, "RPBE against r²SCAN+rVV10": {"on_each_member's_sign": {"agree": 3, "disagree": 0}, "on_each_pair's_order": {"agree": 2, "disagree": 0, "too_close_to_tell": 1}, "mean_difference": 0.483, "mean_absolute_difference_as_percent_of_the_mean_size": 32.4, "mean_absolute_difference_in_changes_between_members_as_percent_of_their_mean_size": 93.3}, "ωB97M-V on a cluster against r²SCAN+rVV10": {"on_each_member's_sign": {"agree": 3, "disagree": 0}, "on_each_pair's_order": {"agree": 1, "disagree": 0, "too_close_to_tell": 2}, "mean_difference": 0.25, "mean_absolute_difference_as_percent_of_the_mean_size": 16.8, "mean_absolute_difference_in_changes_between_members_as_percent_of_their_mean_size": 86.7}}}, {"quantity": "the adsorption energy, in eV", "methods_and_checks": ["Plane-wave PAW DFT on slabs in VASP 6.6.1, with no zero-point terms. A learned potential proposed the structures, r²SCAN+rVV10 converged them, and any other method is a single point on those. Where 17 saddles from the same search were set against experiments, mostly for small molecules on silicon and metals, r²SCAN+rVV10's energy from the gas was off by 0.38 eV on average (70% of their mean size), and too low in 16. Against seven measured activation energies of eliminations from silanes, halodisilanes and germanes in the gas, r²SCAN+rVV10 with zero-point terms was off by 0.18 eV on average (8%), and missed our mark on the changes between like reactions (0.28 eV off, or about 100% of their mean size). On those molecules ωB97M-V (7%) and CCSD(T) (5%) met our marks. The highest step of one atom's removal didn't predict the measured activation energies of eight whole etches of Si and SiO₂, and missed our mark. Three of those, all by halogens or their atoms, had a stage for which no path to a stable product was found, and the other five were off by 0.8 eV on average (about 80%). These checks, and any counts of repeated searches, are from calculations in our DFT code, another code. The quickest 26 of 28 steps that were searched afresh in both codes had the same sort of outcome, though in one a search found only a part of the path. Their r²SCAN+rVV10 barriers and other energies differed by a mean 0.018 eV (under 2%), and by at most 0.05 eV but for two reaction energies (0.13 and 0.28 eV), whose searches probably found different products. The other 2 weren't compared. RPBE has no dispersion term, so can put a state that dispersion binds, as it does a large adsorbed molecule, far too high. The methods' agreement is therefore also counted without it. A value “on a cluster” is a hybrid's on the slab, corrected to the named method on a cluster that is cut from it, and so isn't independent of that hybrid's."], "members": [{"member": "HCl", "r²SCAN+rVV10": -0.35, "CCSD(T) on a cluster": -0.29, "HSE06-D3(BJ)": -0.37, "rev-vdW-DF2": -0.35, "RPBE": -0.04, "ωB97M-V on a cluster": -0.3}, {"member": "HF", "r²SCAN+rVV10": -0.46, "CCSD(T) on a cluster": -0.37, "HSE06-D3(BJ)": -0.42, "rev-vdW-DF2": -0.44, "RPBE": -0.18, "ωB97M-V on a cluster": -0.4}, {"member": "H₂O", "r²SCAN+rVV10": -0.29, "CCSD(T) on a cluster": -0.24, "HSE06-D3(BJ)": -0.27, "rev-vdW-DF2": -0.27, "RPBE": -0.03, "ωB97M-V on a cluster": -0.25}], "agreement": {"margin": 0.03, "all methods but CCSD(T) on a cluster and RPBE and ωB97M-V on a cluster": {"on_each_member's_sign": {"agree": 3, "disagree": 0}, "on_each_pair's_order": {"agree": 3, "disagree": 0}}, "all methods": {"on_each_member's_sign": {"agree": 2, "disagree": 0, "too_close_to_tell": 1}, "on_each_pair's_order": {"agree": 2, "disagree": 0, "too_close_to_tell": 1}}, "HSE06-D3(BJ) against r²SCAN+rVV10": {"on_each_member's_sign": {"agree": 3, "disagree": 0}, "on_each_pair's_order": {"agree": 3, "disagree": 0}, "mean_difference": 0.0133, "mean_absolute_difference_as_percent_of_the_mean_size": 7.3, "mean_absolute_difference_in_changes_between_members_as_percent_of_their_mean_size": 35.3}, "rev-vdW-DF2 against r²SCAN+rVV10": {"on_each_member's_sign": {"agree": 3, "disagree": 0}, "on_each_pair's_order": {"agree": 3, "disagree": 0}, "mean_difference": 0.0133, "mean_absolute_difference_as_percent_of_the_mean_size": 3.6, "mean_absolute_difference_in_changes_between_members_as_percent_of_their_mean_size": 11.8}, "CCSD(T) on a cluster against r²SCAN+rVV10": {"on_each_member's_sign": {"agree": 3, "disagree": 0}, "on_each_pair's_order": {"agree": 3, "disagree": 0}, "mean_difference": 0.0667, "mean_absolute_difference_as_percent_of_the_mean_size": 18.2, "mean_absolute_difference_in_changes_between_members_as_percent_of_their_mean_size": 23.5}, "RPBE against r²SCAN+rVV10": {"on_each_member's_sign": {"agree": 2, "disagree": 0, "too_close_to_tell": 1}, "on_each_pair's_order": {"agree": 2, "disagree": 0, "too_close_to_tell": 1}, "mean_difference": 0.283, "mean_absolute_difference_as_percent_of_the_mean_size": 77.3, "mean_absolute_difference_in_changes_between_members_as_percent_of_their_mean_size": 29.4}, "ωB97M-V on a cluster against r²SCAN+rVV10": {"on_each_member's_sign": {"agree": 3, "disagree": 0}, "on_each_pair's_order": {"agree": 3, "disagree": 0}, "mean_difference": 0.05, "mean_absolute_difference_as_percent_of_the_mean_size": 13.6, "mean_absolute_difference_in_changes_between_members_as_percent_of_their_mean_size": 11.8}}}, {"quantity": "the reaction energy, in eV", "methods_and_checks": ["Plane-wave PAW DFT on slabs in VASP 6.6.1, with no zero-point terms. A learned potential proposed the structures, r²SCAN+rVV10 converged them, and any other method is a single point on those. Where 17 saddles from the same search were set against experiments, mostly for small molecules on silicon and metals, r²SCAN+rVV10's energy from the gas was off by 0.38 eV on average (70% of their mean size), and too low in 16. Against seven measured activation energies of eliminations from silanes, halodisilanes and germanes in the gas, r²SCAN+rVV10 with zero-point terms was off by 0.18 eV on average (8%), and missed our mark on the changes between like reactions (0.28 eV off, or about 100% of their mean size). On those molecules ωB97M-V (7%) and CCSD(T) (5%) met our marks. The highest step of one atom's removal didn't predict the measured activation energies of eight whole etches of Si and SiO₂, and missed our mark. Three of those, all by halogens or their atoms, had a stage for which no path to a stable product was found, and the other five were off by 0.8 eV on average (about 80%). These checks, and any counts of repeated searches, are from calculations in our DFT code, another code. The quickest 26 of 28 steps that were searched afresh in both codes had the same sort of outcome, though in one a search found only a part of the path. Their r²SCAN+rVV10 barriers and other energies differed by a mean 0.018 eV (under 2%), and by at most 0.05 eV but for two reaction energies (0.13 and 0.28 eV), whose searches probably found different products. The other 2 weren't compared. RPBE has no dispersion term, so can put a state that dispersion binds, as it does a large adsorbed molecule, far too high. The methods' agreement is therefore also counted without it. A value “on a cluster” is a hybrid's on the slab, corrected to the named method on a cluster that is cut from it, and so isn't independent of that hybrid's."], "members": [{"member": "HCl", "r²SCAN+rVV10": -0.14, "CCSD(T) on a cluster": -0.06, "HSE06-D3(BJ)": -0.08, "rev-vdW-DF2": -0.12, "RPBE": 0.51, "ωB97M-V on a cluster": -0.2}, {"member": "HF", "note": "It's to the lowest product found. The path's own is -0.58 eV in r²SCAN+rVV10. ", "r²SCAN+rVV10": -0.64, "HSE06-D3(BJ)": -0.42, "rev-vdW-DF2": -0.53, "RPBE": -0.11}, {"member": "H₂O", "note": "It's to the lowest product found. The path's own is -0.09 eV in r²SCAN+rVV10. ", "r²SCAN+rVV10": -0.16, "HSE06-D3(BJ)": 0.02, "rev-vdW-DF2": -0.07, "RPBE": 0.47}], "agreement": {"margin": 0.03, "all methods but CCSD(T) on a cluster and RPBE and ωB97M-V on a cluster": {"on_each_member's_sign": {"agree": 2, "disagree": 0, "too_close_to_tell": 1}, "on_each_pair's_order": {"agree": 2, "disagree": 0, "too_close_to_tell": 1}}, "all methods": {"on_each_member's_sign": {"agree": 1, "disagree": 2}, "on_each_pair's_order": {"agree": 2, "disagree": 1}}, "HSE06-D3(BJ) against r²SCAN+rVV10": {"on_each_member's_sign": {"agree": 2, "disagree": 0, "too_close_to_tell": 1}, "on_each_pair's_order": {"agree": 2, "disagree": 0, "too_close_to_tell": 1}, "mean_difference": 0.153, "mean_absolute_difference_as_percent_of_the_mean_size": 48.9, "mean_absolute_difference_in_changes_between_members_as_percent_of_their_mean_size": 32.0}, "rev-vdW-DF2 against r²SCAN+rVV10": {"on_each_member's_sign": {"agree": 3, "disagree": 0}, "on_each_pair's_order": {"agree": 2, "disagree": 0, "too_close_to_tell": 1}, "mean_difference": 0.0733, "mean_absolute_difference_as_percent_of_the_mean_size": 23.4, "mean_absolute_difference_in_changes_between_members_as_percent_of_their_mean_size": 18.0}, "RPBE against r²SCAN+rVV10": {"on_each_member's_sign": {"agree": 1, "disagree": 2}, "on_each_pair's_order": {"agree": 2, "disagree": 0, "too_close_to_tell": 1}, "mean_difference": 0.603, "mean_absolute_difference_as_percent_of_the_mean_size": 192.6, "mean_absolute_difference_in_changes_between_members_as_percent_of_their_mean_size": 24.0}}}]}